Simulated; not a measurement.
{"what": "One Ar atom of 50 eV hits bare W(110), at 30° from the normal, as an ion from a plasma would", "aimed_at": "point 1 of an evenly scattered sequence, travelling at 198° from the x axis", "series": "Other records change one of the energy, the projectile, the angle, the aim and the surface.", "method": "Born–Oppenheimer dynamics on r²SCAN forces from plane-wave PAW DFT in VASP, at a cutoff of 400 eV, with the PAW files W_sv_GW and Ar_GW, the Γ point, Gaussian smearing of 0.2 eV and no dipole correction. Our script moved the atoms by velocity Verlet, with a varying time step. The slab was relaxed in r²SCAN, to forces of 0.03 eV/Å, and starts at rest, with no thermal or zero-point motion. The Ar arrives as a neutral atom with 50 eV far from the surface, and stands for an ion that has been neutralised on its way in. The atoms at the slab's back are on weak springs, with friction and a mass of at least 16 daltons, so that they take up the shock as a deep solid would. Atoms over 5.4 Å to the side of the first contact have a weaker friction, which takes up what would have spread sideways, unless the projectile has touched them or they're off their sites. Spin-polarised states are tried as atoms come loose, but only for H and for those with two or more unpaired electrons when free, and not always for fast ones, which can be taken out from 1 Å beyond a bond's length. If a trial's state is lower, and the atom or group that gains the moment is loose, that gets the difference back as motion, having been pulled back by too high a state. Otherwise the difference is lost. Whatever comes clear of the slab is taken out of the cell, and its energy is corrected for the rest of its way by calculating it and the slab apart. The run ends 60 fs after the last atom had 1 eV or was on its way out, or at a limit of time or steps. It goes on for up to 510 fs after the hardest collision while a halogen, or a projectile heavier than He, is driven in and most of the energy is potential, since it may then rebound. If a bond has changed, an atom other than H is over 2 Å from its place, or the slab has gained or lost an atom, it's then relaxed with its back held, which is a sudden quench.", "surface": "The slab was cut from the bulk crystal, with 5 atomic layers. The lowest 2 are held at the bulk's places. For this impact it was repeated sideways, to 2.17 times the area. The cell is W₁₃₀, over 184 Å², and 8.9 Å thick. Here only 26 atoms count as its back, and the rest are free.", "known_errors": "This is one trajectory, and no yield or mean. The first collision changes smoothly with the aim and the energy, but what leaves and what damage stays can change wholly with a shift of a few tenths of an Å, as a real surface's vibrations would bring. The surface is undamaged, where one under a plasma is soon disordered. The electrons stay in their ground state, so an ion's neutralisation energy and any heating of the electrons are left out. The usual cells' sizes and frictions were tested with the learned potential NEP89 and a ZBL repulsion, on 780 impacts of Ar at 25 to 75 eV on 13 surfaces, against cells of about 800 to 1,500 atoms, which for the amorphous ones were wider but no deeper. The projectile's fate was the same in 97%, and the energy that it kept differed by a mean 0.4% of the impact's. Where either cell lost an atom off its top, both lost as many in about 70%. The counts of broken bonds differed by 28% of their mean. In r²SCAN this method passed our check against measured scattering and trapping of noble gases on Pt and W, which doesn't test damage or sputtering. For Xe of 4 to 14 eV on Pt(111), the 89 of 96 trajectories that left at the measured angles lost a mean 47% of their energy, against 53% measured at 800 K (Rettner, Barker and Bethune, Phys. Rev. Lett. 67, 2183 (1991), read off a later replot). Their mean error was 11% of the loss, and 34% of its larger changes, of which 94% had the right sign. That met the mark that we had set beforehand. Of He atoms of 8, 15 and 25 eV on W(100), in a narrower cell of 64 atoms with the c(2×2) reconstruction, 0 of 32, 4 of 32, 9 of 32 weren't reflected, which a thin slab and a short run overstate, against 1%, 6%, 20% measured (van Gorkum and Kornelsen, Radiat. Eff. 52, 25 (1980)). That met the mark that we had set beforehand.", "depths": "Depths count down from the host's top, which is the highest atom of its own elements in the slab at rest, outside any loose molecule, and are negative above that. Bonds are judged by distance.", "first_atoms_near_the_line_of_flight_in_r²SCAN": [{"atom": "W", "depth_Å": 0.0, "off_the_line_by_Å": 0.55, "bonded_to": "10 W", "its_shortest_bond_Å": 2.67, "Bader_charge_e": -0.06}, {"atom": "W", "depth_Å": 2.15, "off_the_line_by_Å": 0.63, "bonded_to": "14 W", "its_shortest_bond_Å": 2.67, "Bader_charge_e": 0.05}, {"atom": "W", "depth_Å": 4.4, "off_the_line_by_Å": 0.85, "bonded_to": "14 W", "its_shortest_bond_Å": 2.74, "Bader_charge_e": 0.01}, {"atom": "W", "depth_Å": 4.4, "off_the_line_by_Å": 1.85, "bonded_to": "14 W", "its_shortest_bond_Å": 2.74, "Bader_charge_e": 0.01}], "outcome_in_r²SCAN": "The Ar is reflected, and keeps 29.90 eV (59.8% of its energy). Nothing else leaves within 369 fs. No bond is left broken or new.", "the_trajectory_in_r²SCAN": {"fs": 369, "steps": 122, "the_projectile's_greatest_depth_Å": -1.2, "its_closest_approaches_Å": {"W": 1.38}, "what_came_clear": [{"what": "Ar", "through": "the top", "clear_after_fs": 70, "kinetic_energy_far_away_eV": 29.9, "degrees_from_the_normal": 48, "turned_by_degrees": 112, "cost_of_the_rest_of_its_way_when_taken_out_eV": 0.02}], "greatest_kinetic_energy_of_one_of_the_slab's_atoms_eV": {"W": {"in_the_trajectory": 18.61, "from_a_head-on_collision_of_two_free_atoms": 29.33}}, "where_the_energy_is_at_the_end_eV": {"the_motion_of_all_that_left": 29.9, "the_motion_of_all_that_stayed": 4.66, "potential_energy": 8.32, "taken_up_by_friction": 7.32, "lost_by_the_total's_error": -0.21}, "some_steps": {"columns": ["fs", "the projectile's depth, Å", "its kinetic energy, eV", "its nearest atom, Å", "the slab's kinetic energy, eV", "the potential energy, eV"], "rows": [[0.8, -4.16, 50.02, "W 4.31", 0.0, -0.03], [5.0, -3.59, 49.99, "W 3.88", 0.0, 0.0], [9.2, -3.03, 49.81, "W 3.35", 0.0, 0.17], [13.4, -2.47, 49.25, "W 2.71", 0.0, 0.74], [17.6, -1.91, 46.78, "W 2.08", 0.01, 3.15], [22.2, -1.37, 26.79, "W 1.50", 0.75, 22.37], [24.4, -1.23, 11.46, "W 1.38", 4.11, 34.75], [30.1, -1.38, 24.16, "W 1.83", 17.88, 7.91], [41.4, -2.2, 29.15, "W 2.57", 15.71, 5.26], [52.2, -3.06, 29.84, "W 3.21", 10.34, 9.96], [57.7, -3.49, 29.91, "W 3.66", 9.36, 10.86], [68.5, -4.36, 29.93, "W 4.63", 10.02, 10.18], [111.5, null, null, null, 6.49, 13.58], [363.5, null, null, null, 4.8, 8.28]]}}, "the_hardest_collision": {"about": "The step with the greatest force on the projectile, before anything had left. Its potential energy counts from the slab at rest and the projectile far away, and is a single point in each method on r²SCAN's structures. ", "fs": 24.4, "depth_Å": -1.23, "nearest_atom": "W", "distance_Å": 1.38, "r²SCAN_force_eV_per_Å": 128.3, "the_projectile's_kinetic_energy_eV": 11.46, "potential_energy_eV": {"r²SCAN": 34.75, "r²SCAN+rVV10": 34.54, "PBEsol": 33.63, "RPBE": 35.53}, "the_methods'_spread": "1.90 eV, which is 4% of the impact's energy", "potential_energy_in_tests_eV": {"r²SCAN with a cutoff of 600 eV": 34.6}}, "starting_structure": {"about": "36 atoms at and beneath the first contact, relaxed in r²SCAN. All places are in Cartesian Å, with x and y from the aim, and z from the host's top. The line of flight crosses x = y = 0 at z = 2.00.", "cell": [[8.579, -10.784, 0.0], [13.821, 4.044, 0.0], [0.0, 0.0, 22.9]], "atoms": ["W -0.59 -0.64 0.00", "W 2.27 0.71 0.00", "W -0.11 2.05 0.00", "W 1.80 -1.99 0.00", "W -2.97 0.70 0.00", "W -1.06 -3.34 0.00", "W 2.75 3.40 0.00", "W 4.66 -0.64 0.00", "W -2.49 3.40 0.00", "W -3.45 -1.99 0.00", "W 0.37 4.75 0.00", "W 1.32 -4.69 0.00", "W 5.13 2.05 0.00", "W 4.18 -3.34 0.00", "W 0.84 0.03 -2.15", "W -1.54 1.38 -2.15", "W 1.32 2.73 -2.15", "W 0.37 -2.67 -2.15", "W -2.02 -1.32 -2.15", "W 3.23 -1.32 -2.15", "W 3.70 1.38 -2.15", "W -1.06 4.07 -2.15", "W 2.75 -4.01 -2.15", "W -4.40 0.03 -2.15", "W -3.92 2.73 -2.15", "W -2.49 -4.01 -2.15", "W 4.18 4.07 -2.15", "W 1.80 5.42 -2.15", "W -0.11 -5.36 -2.15", "W -0.59 -0.64 -4.40", "W 2.27 0.70 -4.40", "W -0.11 2.05 -4.40", "W 1.80 -1.99 -4.40", "W -2.97 0.70 -4.40", "W -1.06 -3.34 -4.40", "W 2.75 3.40 -4.40"]}, "run_times": ["r²SCAN relaxation in VASP, 2 runs (130 atoms): 6,508 to 8,967 s each on 32 vCPUs (AMD EPYC).", "single points of a free atom or molecule in VASP, in several spin states (r²SCAN), 2 runs (1 atoms): 32 to 34 s each on 16 vCPUs (AMD EPYC, Intel Xeon).", "a leg of a r²SCAN trajectory in VASP, 3 runs (131 atoms): 4,698 to 12,199 s each on 32 vCPUs (AMD EPYC, Intel Xeon).", "single points in VASP (r²SCAN, r²SCAN+rVV10, PBEsol, RPBE), 2 runs (130 to 131 atoms): 1,264 to 1,585 s each on 32 vCPUs (AMD EPYC, Intel Xeon).", "single points of a free atom or molecule in VASP, in several spin states (r²SCAN, r²SCAN+rVV10, PBEsol, RPBE) (1 atoms): 54 s on 16 vCPUs (AMD EPYC).", "r²SCAN single point in VASP, with Bader's charges by critic2 (130 atoms): 938 s on 32 vCPUs (AMD EPYC).", "single point in VASP (r²SCAN), 2 runs (130 to 131 atoms): 1,421 to 2,115 s each on 32 vCPUs (AMD EPYC, Intel Xeon)."]}